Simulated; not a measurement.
{"formula": "K3CeU2O9", "space_group": "P3m1", "property": "effective masses", "method": {"name": "r²SCAN+U without spin–orbit coupling or phonons, as the bare bands' conductivity masses, averaged over each edge's carriers at 300 K", "program": "The DFT code and BoltzTraP2 26.3.1"}, "notes": ["A carrier's mass is the harmonic mean over directions.", "The distance to the next band is the least at one k-point, among the states within 0.1 eV of the edge.", "A density-of-states mass is that of one band with both spins which would hold as many carriers.", "The moments are held in their order, which a real crystal may have lost at 300 K. Another order, even of nearly the same energy, can halve or double a heavy mass.", "Values are capped at 50 mₑ. A heavier mass is only rough, and the interpolation's noise can make it far too light.", "These masses can depend strongly on the U, and with the same U two codes differed by a quarter in one of our tests. Real carriers in such a crystal may hop as small polarons, which are left out.", "In reality an actinide's 5f bands are much changed by spin–orbit coupling and by correlation, which are left out, so the figures for any edge that is made of them are only a rough guide.", "The remaining notes are on the crystal's structure and ground state.", "The ground state's moments on uranium are the spins alone, without the orbital moments that spin–orbit coupling brings. The real moments on uranium, and their order, may be quite different, or they may vanish.", "In our tests on UO₂, CeO₂ and CeF₃, the gap in r²SCAN+U was about 1 to 3 eV too narrow (against the measured gaps in Chen and Kaltsoyannis, J. Phys. Chem. C 126, 11426, 2022; Lukens et al., Chemical Science, 2023; and Itoh et al., Journal of Luminescence, 2009).", "With spin–orbit coupling a gap in r²SCAN+U is usually too narrow, so it needn't be nearer the real one than the gap without.", "r²SCAN+U can choose the wrong magnetic order, or give one to a crystal that really has none.", "With a U, an order of the f orbitals can distort a crystal far more than it really does."], "caution": "Some of these results are doubtful; see the notes after them.", "structure": {"cell": {"a": 6.112, "c": 7.488}, "sites": [["K", "1a", 0, 0, 0], ["K", "1b", "1/3", "2/3", 0.3345], ["K", "1c", "2/3", "1/3", 0.6614], ["Ce", "1a", 0, 0, 0.4964], ["U", "1b", "1/3", "2/3", 0.8337], ["U", "1c", "2/3", "1/3", 0.1655], ["O", "3d", 0.174, 0.826, 0.6759], ["O", "3d", 0.4965, 0.5035, 0.9956], ["O", "3d", 0.8293, 0.1707, 0.3271]], "relaxed_in": "r²SCAN+U (U = 1 eV on Ce and 1 eV on uranium)", "starting_structure": "a calculated one from the Alexandria database"}, "values": {"electron_mass_mₑ": "over 50", "electron_masses_by_direction_mₑ": {"in the ab plane": "over 50", "along c": "over 50"}, "electron_density_of_states_mass_mₑ": 30, "effective_density_of_conduction_states_at_300_K_per_cm3": 4.1e+21, "conduction_bottom_at": "A", "distance_to_the_next_conduction_band_of_its_spin_eV": 0.02, "distance_to_the_conduction_bottom_of_the_other_spin_eV": 0.02, "hole_mass_mₑ": "over 50", "hole_masses_by_direction_mₑ": {"in the ab plane": "over 50", "along c": "over 50"}, "hole_density_of_states_mass_mₑ": 25, "effective_density_of_valence_states_at_300_K_per_cm3": 3.2e+21, "valence_top_at": "K", "distance_to_the_next_valence_band_of_its_spin_eV": 1.1, "distance_to_the_valence_top_of_the_other_spin_eV": 1.05}, "ground_state": {"method": "r²SCAN+U", "program": "dft", "energy_above_hull_meV_per_atom": 31, "magnetic_order": "ferromagnetic", "kind_of_order_is_decided_in_this_method": false}, "notes_on_the_results": {"notes": ["Electrons, whose edge lies at A: 440 mₑ in the ab plane and 630 along c, with a harmonic mean of 490. Their density-of-states mass, that of one band with both spins which would hold as many carriers as all their valleys do, is 29.7 mₑ. At the edge's own wavevector, the next band of its spin lies 0.05 eV higher. Among the states within 0.1 eV of the edge, that vertical distance falls to about 0.02 eV. The other spin's edge lies about 0.02 eV higher.", "Holes, whose edge lies at K: 2100 mₑ in the ab plane and 420 along c, with a harmonic mean of 900. Their density-of-states mass, that of one band with both spins which would hold as many carriers as all their valleys do, is 25.4 mₑ. At the edge's own wavevector, the next band of its spin lies 1.43 eV lower. Among the states within 0.1 eV of the edge, that vertical distance falls to about 1.10 eV. The other spin's edge lies about 1.05 eV lower.", "The gap of these bands, 1.36 eV, is well under HSE06's, 2.83, so their edges may be other states than the real ones, or have other shapes.", "The conduction band may be cerium's 4f, which r²SCAN misplaces.", "The remaining notes are on the crystal's structure and ground state.", "The crystal's structure is within 0.1 Å of space group P-3m1.", "The crystal's relaxation began in space group P-3m1 with 15 atoms in the primitive cell, and didn't keep that symmetry.", "The magnetic order is undecided, since the lowest states are too close to rank with confidence."], "on_the_method": {"known_error": "We have no test on magnets or on bands as narrow as its electrons' and holes', whose masses depend strongly on the functional and the U, and whose real carriers often hop as small polarons."}}, "run_times": {"this_property": ["r²SCAN+U single point with band energies, 4 runs (15 atoms, 144 k-points, spin-polarised): from 17 s (bands at 38 k-points) to 90 s (bands at 320 k-points) on 16 vCPUs, summing to 3.6 min.", "BoltzTraP2, band interpolation and Boltzmann transport (15 atoms, 17 bands, 56 irreducible k-points): 5 s on 4 vCPUs (AMD EPYC).", "Together these used 59 vCPU-minutes."]}}